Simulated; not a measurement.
{"formula": "Cu6SnGe", "space_group": "P-6m2", "property": "relaxed structure and formation energy", "method": {"name": "r²SCAN", "program": "dft", "known_error": "On alloys and other crystals with few anions or none in our tests, it missed measured formation enthalpies by 0.05 eV per atom and volumes by 1.5% on average. Its competing phases and elements may have used any of our builds. Put on one zero, their energies agreed within 0.13 meV per atom in nine of ten, but about one magnetic run in fifty ended in another state."}, "notes": ["A learned potential took the relaxation's first steps, and DFT finished it. No distortion of lower symmetry was looked for, except any that an order of spins or orbitals brings, so the crystal may be unstable against one.", "The values with spin–orbit coupling rest on a further run, with no atom moved. All the others leave it out.", "The hull is built from a list of measured and predicted phases of these elements, in the same method. Most of those were relaxed by a learned potential and then loosely by DFT, which in a few left the potential's cell as it was.", "In our tests the cohesive energies of 22 transition metals missed by 0.4 eV per atom on average, and a compound carries its elements' errors in proportion.", "The states at the Fermi level are averaged over about 0.1 eV.", "A label such as Cu1 counts that element's sites, in the structure's order.", "The formation energy is relative to fcc Cu, grey Sn and diamond Ge.", "r²SCAN puts grey tin, the reference for Sn, about 0.1 eV per atom too far below white tin, the metal (against the real difference in Mehl et al., arXiv:2010.07168). So a metal's formation energy can be about 0.1 eV too high for each Sn atom, as our fit to measured intermetallics also finds, with a wide scatter. That changes its energy above the hull only where elemental Sn is a competing phase."], "values": {"formation_energy_eV_per_atom": 0.043, "energy_above_hull_meV_per_atom": 43, "cohesive_energy_eV_per_atom": 3.77, "band_gap_eV": 0.0, "states_at_fermi_level_per_eV_per_atom": 0.25, "unenhanced_sommerfeld_coefficient_mJ_per_K2_per_mol_of_atoms": 0.59, "density_g_per_cm3": 8.97, "volume_Å3_per_atom": 13.25, "magnetic_order": "none", "formation_energy_with_spin_orbit_eV_per_atom": 0.044, "band_gap_with_spin_orbit_eV": 0.0, "states_at_fermi_level_with_spin_orbit_per_eV_per_atom": 0.25, "dimensions_of_bonding": 3, "is_polar": false, "nearest_neighbours_Å": {"Cu–Cu": 2.53, "Cu–Ge": 2.64, "Cu–Sn": 2.68}, "neighbours": {"Cu1": "8 Cu (4 at 2.59, 2 at 2.65 and 2 at 2.73 Å), 2 Ge at 2.64 Å and 2 Sn at 2.69 Å [anticuboctahedron]", "Cu2": "8 Cu (2 at 2.53, 4 at 2.59 and 2 at 2.85 Å), 2 Sn at 2.68 Å and 2 Ge at 2.69 Å [anticuboctahedron]", "Sn": "12 Cu (6 at 2.68 and 6 at 2.69 Å) [anticuboctahedron]", "Ge": "12 Cu (6 at 2.64 and 6 at 2.69 Å) [anticuboctahedron]"}, "shortest_distances_of_other_pairs_Å": {"Sn–Ge": 3.76}, "lowest_mixture_of_other_formulas": [{"formula": "Cu", "share_of_atoms": 0.75}, {"formula": "Ge", "share_of_atoms": 0.125}, {"formula": "Sn", "share_of_atoms": 0.125}], "energy_above_that_mixture_meV_per_atom": 43}, "structure": {"cell": {"a": 5.383, "c": 4.224}, "sites": [["Cu", "3j", 0.5025, 0.4975, 0], ["Cu", "3k", 0.8235, 0.1765, 0.5], ["Sn", "1a", 0, 0, 0], ["Ge", "1d", "1/3", "2/3", 0.5]], "relaxed_in": "r²SCAN", "before_relaxation": {"source": "a calculated one from the Alexandria database", "space_group": "P-6m2", "cell": {"a": 5.459, "c": 4.256}, "sites": [["Cu", "3j", 0.5023, 0.4977, 0], ["Cu", "3k", 0.8235, 0.1765, 0.5], ["Sn", "1a", 0, 0, 0], ["Ge", "1d", "1/3", "2/3", 0.5]]}}, "notes_on_the_results": {"notes": ["Another structure of this formula, one from the Materials Project in space group Pmm2, lies 7 meV per atom below the crystal. That structure has a formation energy of 0.036 eV per atom and 13.2 Å³ per atom, and is listed with 8 atoms in its primitive cell. On its own mesh of k-points, that structure's gap is zero in r²SCAN.", "No lower state came from starting with parallel spins."]}, "run_times": {"relaxation_and_ground_state": ["The learned potential PET-MAD, first guess at the structure, which DFT may not use (8 atoms): 13 s on 4 vCPUs (Intel Xeon).", "r²SCAN single point, 5 runs (8 atoms): from 13 s (441 k-points, light settings) to 26 s (972 k-points) on 4 vCPUs (Intel Xeon), summing to 1.7 min.", "r²SCAN relaxation (8 atoms, 441 k-points, 5 steps): 24 s on 4 vCPUs (Intel Xeon).", "r²SCAN relaxation (8 atoms, 972 k-points, 5 steps): 12 s on 16 vCPUs (AMD EPYC).", "r²SCAN single point with band energies (8 atoms, 576 k-points, bands at 171 k-points): 39 s on 4 vCPUs (Intel Xeon).", "r²SCAN single point with density of states (8 atoms, 252 k-points, 2,016-point k-mesh for the density of states): 37 s on 4 vCPUs (Intel Xeon).", "r²SCAN+SOC single point with density of states (8 atoms, 252 k-points, 2,016-point k-mesh for the density of states): 16 s on 16 vCPUs (AMD EPYC).", "Together these used 22 vCPU-minutes."]}}